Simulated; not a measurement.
{"formula": "BaVS3", "space_group": "Cmc2_1", "property": "surface energy and band edges", "of": {"face": "(1 1 1)", "terminations": ["S, with V at 0.13 Å beneath it as cut", "S, with Ba at 1.37 Å beneath it as cut"]}, "method": {"name": "r²SCAN on a slab", "program": "dft"}, "notes": ["The cut parts a slightly buckled plane of atoms, and a face that ends in the whole plane can have very different values.", "The cut breaks 17.7 Ba–S (3.28 to 3.63 Å), 3.5 V–S (2.33 Å) and 1.8 V–V (3.05 Å) bonds per nm², for the two new faces together.", "The slab's two sides differ, so its energy and stress are their means, and any pair of numbers is in the order of the terminations.", "The slab is bare and stoichiometric. A learned potential (PET-OMat) chose its cut and starting positions, from which r²SCAN relaxed it, with its middle held.", "The remaining notes are on the crystal's structure and ground state.", "r²SCAN can choose the wrong magnetic order, or give one to a crystal that really has none."], "caution": "The crystal's structure or ground state is in some doubt; see the notes after the results.", "structure": {"cell": {"a": 6.791, "b": 11.896, "c": 5.778}, "sites": [["Ba", "4a", 0, 0.1653, 0], ["V", "4a", 0, 0.4595, 0.3005], ["S", "4a", 0, 0.3039, 0.4879], ["S", "8b", 0.2332, 0.4354, 1.0026]], "relaxed_in": "r²SCAN", "starting_structure": "a measured one from the Crystallography Open Database", "slab": {"atoms": 100, "thickness_A": 20.6, "surface_cell": {"a": 8.96, "b": 13.14, "gamma": 73.9}}}, "values": {"mean_surface_energy_J_per_m2": null, "ionisation_energy_eV": null, "electron_affinity_eV": null}, "ground_state": {"method": "r²SCAN", "program": "dft", "energy_above_hull_meV_per_atom": 15, "magnetic_order": "antiferromagnetic", "kind_of_order_is_decided_in_this_method": false}, "notes_on_the_results": {"notes": ["The slab, or the cell that it's set against, may not have kept the crystal's state of spins and orbitals, since the slab has under a quarter of that cell's gap. More than 3.5 Å below the face, neighbouring atoms move 0.6 Å against each other as the slab relaxes, so it may no longer be a piece of this crystal. So its figures are unreliable, and none is given as a value.", "The remaining notes are on the crystal's structure and ground state.", "Its volume ends 7% larger than in the measured structure from which it began, which is beyond the usual error.", "The magnetic order is undecided, since the lowest states are too close to rank with confidence.", "The gap depends on the order: in r²SCAN and on the same k-points, another state, with a net moment of 1.0 μB per formula unit, has a gap that is 0.05 eV narrower.", "Without a U, the gap in r²SCAN of a compound with moments on an open d shell can be several times too narrow."], "on_the_method": {"known_error": "None applies, since it gives no value."}}, "run_times": {"this_property": ["The learned potential PET-OMat, first guess at the structure, which DFT may not use (20 atoms): 12 s on 4 vCPUs (AMD EPYC).", "The learned potential PET-OMat, screening and relaxations of candidate slabs, 5 runs: from 38 s (at most 96 atoms, 1 face) to 4.7 min (at most 96 atoms, 11 faces) on 16 vCPUs (AMD EPYC), summing to 9.6 min.", "r²SCAN relaxation in a fixed cell, 5 runs (spin-polarised, cell with vacuum): from 53 s (40 atoms, 8 k-points, 6 steps) to 10 min (60 atoms, 6 k-points, 18 steps) on 16 vCPUs (AMD EPYC), summing to 19 min.", "r²SCAN relaxation in a fixed cell (100 atoms, 15 k-points, spin-polarised, cell with vacuum, 12 steps): 16 min on 32 vCPUs (AMD EPYC).", "r²SCAN single point, 9 runs (spin-polarised): from 19 s (20 atoms, 75 k-points) to 18 min (100 atoms, 12 k-points, cell with vacuum) on 16 vCPUs (AMD EPYC), summing to 24 min.", "r²SCAN single point, 3 runs (35 k-points, spin-polarised, cell with vacuum): from 4.5 min (60 atoms) to 15 min (100 atoms) on 32 vCPUs, summing to 30 min.", "r²SCAN single point with band energies, 2 runs (spin-polarised): 14 s (20 atoms, 48 k-points, bands at 1 k-point) and 3.0 min (60 atoms, 15 k-points, bands at 18 k-points, cell with vacuum) on 16 vCPUs (AMD EPYC).", "r²SCAN single point with band energies (20 atoms, 18 k-points, bands at 1 k-point, spin-polarised): 26 s on 4 vCPUs (AMD EPYC).", "r²SCAN single point with band energies (100 atoms, 35 k-points, bands at 17 k-points, spin-polarised, cell with vacuum): 22 min on 32 vCPUs (Intel Xeon).", "HSE06 single point with band energies (20 atoms, 18 k-points, bands at 1 k-point, spin-polarised): 59 s on 16 vCPUs (AMD EPYC).", "HSE06 single point (40 atoms, 6 k-points, spin-polarised, cell with vacuum): 66 min on 16 vCPUs (AMD EPYC).", "Together these used 69 vCPU-hours.", "These runs were for 3 cuts of its faces together."]}}